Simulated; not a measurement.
{"formula": "HgGa2S4", "space_group": "I-4", "property": "relaxed structure and ground state", "method": {"name": "r²SCAN+D3", "program": "dft", "in_general": "The crystal is relaxed with density functional theory in a plane-wave PAW code, using r²SCAN+D3, with spin. That is r²SCAN, a meta-GGA functional, with the D3(BJ) correction for dispersion forces. DFT starts from a learned potential's guess (PET-MAD or PET-OMat) where that lies near the starting structure, and from the starting structure too where the guess goes far. A few collinear magnetic orders are tried wherever a moment survives, and the relaxation keeps the starting symmetry unless such an order lowers it. All this is at 0 K, for perfectly ordered crystals, without zero-point energy, spin–orbit coupling or a Hubbard U. D3 adds an attraction between pairs of atoms, whose strength goes by their elements and their numbers of neighbours. It is used with Becke–Johnson damping and without its three-body term. D4 has one, but its pair terms differ too, since they depend on charges and have other fitted numbers. In the binding between layers, chains or molecules, that difference outweighed the triples in about half of 38 crystals that we compared. For some elements the pairs' strength can change abruptly with the number of neighbours, which put steps of up to 75 meV per atom in the energies of their measured crystals as we scaled the cells. Such steps turned up with Cr, Mn, Fe, Co, Ni, Ge, Mo, Tc, Ru, Pd, In, Sn, W, Re, Tl and Pb, though seldom with some of them."}, "structure": {"cell": {"a": 5.547, "c": 10.188}, "sites": [["Hg", "2a", 0, 0, 0], ["Ga", "2b", 0, 0, 0.5], ["Ga", "2c", 0, 0.5, 0.25], ["S", "8g", 0.2281, 0.2297, 0.6378]], "relaxed_in": "r²SCAN+D3", "starting_structure": "a measured one from the Crystallography Open Database", "before_relaxation": {"space_group": "I-4", "cell": {"a": 5.511, "c": 10.239}, "sites": [["Hg", "2a", 0, 0, 0], ["Ga", "2b", 0, 0, 0.5], ["Ga", "2c", 0, 0.5, 0.25], ["S", "8g", 0.2282, 0.2325, 0.6374]]}}, "values": {"volume_Å3_per_atom": 22.39, "density_g_per_cm3": 4.96, "formation_energy_eV_per_atom": -0.684, "band_gap_eV": 2.11, "least_direct_gap_eV": 2.11, "magnetic_order": "none"}, "measured": ["Measured at an unlisted temperature: a = 5.511 Å and c = 10.239 Å (Schwer and Krämer, Zeitschrift für Kristallographie 190, 103, 1990; COD 8104319). The relaxed volume is 0.8% larger. In the measured cell, the relaxed fractional coordinates put every atom within 0.02 Å of its measured place."], "notes_on_the_results": {"notes": ["Relaxed HgGa₂S₄: space group I-4, 7 atoms in the primitive cell, 22.39 Å³ per atom, 4.96 g/cm³", "Neighbours: Hg has 4 S at 2.55 Å [HgS₄ tetrahedron]. Ga1 has 4 S at 2.28 Å [GaS₄ tetrahedron, angles 104 to 112°]. Ga2 has 4 S at 2.28 Å [GaS₄ tetrahedron, angles 105 to 120°]. S has 2 Ga at 2.28 Å (111° apart) and 1 Hg at 2.55 Å. The shortest Hg–Ga distance is 3.77 Å and Ga–Ga 3.77 Å.", "Formation energy: −0.684 eV per atom, from solid Hg (space group R-3m), α-Ga (space group Cmce) and orthorhombic S₈ (space group Fddd).", "Magnetism: no moments survive from a start with parallel spins.", "Band gap (r²SCAN+D3): 2.11 eV, direct, at Γ."]}, "run_times": {"this_calculation": ["r²SCAN+D3 single point, 2 runs (7 atoms): 6 s (4×4×4 k-mesh, spin-polarised) and 7 s (245 k-points) on 4 vCPUs (AMD EPYC).", "r²SCAN+D3 relaxation (7 atoms, 4×4×4 k-mesh, 5 steps): 8 s on 4 vCPUs (AMD EPYC).", "r²SCAN+D3 single point with band energies, 2 runs (7 atoms, 4×4×4 k-mesh): 7 s (bands at 18 k-points) and 15 s (bands at 80 k-points) on 4 vCPUs (AMD EPYC).", "s-dftd3, D3 dispersion energies at several volumes (7 atoms): 1 s on 4 vCPUs (Intel Xeon).", "Together these used 2.9 vCPU-minutes."]}}